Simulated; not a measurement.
{"formula": "Cu2NpI6", "space_group": "C2/m", "property": "orbital make-up of the electronic states", "method": {"name": "r²SCAN+U+rVV10 (U = 3 eV on Cu), with Löwdin's projections of the states", "program": "our DFT code", "known_error": "In our tests on eleven compounds of Cr to Ni, VASP's U, which acts on other orbitals than our DFT code's, gave the d states 1 to 9 points more of the valence edge, in one made the lowest empty state another band's, and moved the d states' centre up by up to 0.4 eV and the anion's p down by up to 0.6 in the five where those were compared, while another choice of orbitals often changes a share by 10 to 60% of itself."}, "notes": ["Our DFT code projects the states on free atoms' orbitals, made orthogonal by Löwdin's method, and our own script averages over energy, so counts and shares are approximate.", "A shell's centre is the mean energy of the middle 80% of its filled states, over all its element's atoms, and its marks are the means around their 10% and 90% points. Its count includes its share of the bonds, so a formally empty shell has one too.", "Energies are from the Fermi level, and states are counted down to −12 eV, or −17 for Np 6d and I 5p. A shell may have gaps between its marks, so its centre is a mean and needn't be a level. Weight in a distant band can pull a mark far out, and the centre too.", "The U lowers the filled states of the shell that it acts on and raises the empty ones, so these figures depend on its size.", "In reality the 5f states of Np are much changed by spin–orbit coupling and by correlation, which are left out, so their figures are only a rough guide.", "Densities of states are of both spins, and are converged to about 5%, except beside narrow peaks and in dips. Those at the Fermi level are averaged over about 0.1 eV, so beside a steep edge they take in its tail.", "The rest of the states lies in shells that aren't named, such as most elements' outer s, or in no orbital, as between the atoms. Most metals' empty p shells aren't projected on, so their neighbours' counts and shares take in part of that weight.", "The d shell of Np is wide enough to take in part of the neighbours' states, so its weight in the filled states and at the Fermi level can be too high.", "These states are calculated without spin–orbit coupling, which would split I 5p.", "The remaining notes are on the crystal's structure and ground state.", "A partly filled 5f shell has several states in r²SCAN, and a calculation can end in one that is up to 0.1 eV per atom above the lowest, with another gap and another ranking of the magnetic orders.", "The ground state's moments on neptunium are the spins alone, without the orbital moments that spin–orbit coupling brings. The real moments on neptunium, and their order, may be quite different, or they may vanish.", "r²SCAN puts the filled 5f levels of neptunium too high and the empty ones too low, which can close a gap, and then makes its magnetic order unreliable.", "r²SCAN+U+rVV10 can choose the wrong magnetic order, or give one to a crystal that really has none."], "caution": "The crystal's structure or ground state is in some doubt; see the notes after the results.", "structure": {"cell": {"a": 16.005, "b": 4.246, "c": 10.115, "beta": 101.42}, "sites": [["Cu", "4i", 0.2192, 0, 0.4114], ["Np", "2a", 0, 0, 0], ["I", "4i", 0.0543, 0, 0.3], ["I", "4i", 0.2075, 0, 0.6644], ["I", "4i", 0.3655, 0, 0.0249]], "relaxed_in": "r²SCAN+U+rVV10 (U = 3 eV on Cu)", "starting_structure": "a calculated one from the Alexandria database"}, "values": {"filled_shells": {"Cu 3d": {"electrons_per_atom": 9.8, "centre_eV": -2.49, "lower_mark_eV": -3.6, "upper_mark_eV": -0.9}, "Np 6d": {"electrons_per_atom": 2.1, "centre_eV": null, "lower_mark_eV": null, "upper_mark_eV": -1.4}, "Np 5f": {"electrons_per_atom": 4.1, "centre_eV": -1.05, "lower_mark_eV": -2.1, "upper_mark_eV": -0.4}, "I 5p": {"electrons_per_atom": 5.2, "centre_eV": -2.32, "lower_mark_eV": -4.0, "upper_mark_eV": -0.6}}, "states_at_the_fermi_level_per_eV_per_atom": 0.47, "mean_states_per_eV_per_atom_in_ranges_from_the_fermi_level": {"−1.5 to 0 eV": 1.22, "−0.3 to 0 eV": 0.5, "0 to 0.3 eV": 0.36, "0 to 1.5 eV": 0.3}, "shares_at_the_fermi_level_percent": {"I 5p": 44, "Np 5f": 41, "Cu 3d": 13, "the rest": 1}, "states_at_the_fermi_level_per_eV_per_atom_of_its_element": {"Cu 3d": 0.27, "Np 6d": 0.013, "Np 5f": 1.75, "I 5p": 0.31}}, "ground_state": {"method": "r²SCAN+U+rVV10", "program": "our DFT code", "energy_above_hull_meV_per_atom": 65, "magnetic_order": "ferromagnetic", "kind_of_order_is_decided_in_this_method": false}, "notes_on_the_results": {"notes": ["Part of Np 6d lies far down, among the s bands, which pull its lower mark down to −12.5 eV, and can pull its centre too, which comes out at −3.86 eV, so neither is given as a value.", "Within 1.5 eV of the Fermi level the density of states, per eV and atom and averaged over about 0.1 eV, is highest (1.71) at −1.05 eV. Unaveraged, it is under 0.002, as in a gap or a very light band, from about +0.37 to +0.97 eV.", "The remaining notes are on the crystal's structure and ground state.", "The magnetic order is undecided, since the lowest states are too close to rank with confidence.", "The crystal comes out as a metal with its U, which suits insulators: a U favours moments, and an order of charges or orbitals that would open a gap can be missed."]}, "run_times": {"this_property": ["Our DFT code, r²SCAN+U+rVV10 single point with density of states, 2 runs (9 atoms, 1,792-point k-mesh for the density of states, spin-polarised): 6.4 min (324 k-points) and 13 min (1,014 k-points) on 16 vCPUs (Intel Xeon)."]}}